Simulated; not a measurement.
{"formula": "Li3Mn2Cl7", "space_group": "Cmc2_1", "property": "refractive index and optical absorption", "method": {"name": "r²SCAN+U by independent particles, moved to HSE06's gap, without excitons, local fields, phonons or spin–orbit coupling", "program": "dft", "known_error": "We have no test on magnets, and in our tests on 54 other crystals with direct gaps over 1.2 eV, it missed the refractive index measured below the gap by 3% on average."}, "notes": ["In a magnet one shift for all transitions is crude, and those within an ion's own shell, which colour many such crystals, are missing.", "The onsets share the error of HSE06's gap. We have no test on such salts of divalent manganese, and in our tests on ten ionic halides without moments, to which it gave 4 to 6 eV, HSE06 was 1.1 to 2.6 eV narrower than the measured band gap.", "Coordinates of k are in the reciprocal axes of the conventional cell.", "The remaining notes are on the crystal's structure and ground state.", "In our tests on five chlorides and bromides, the gap in r²SCAN with a U was up to 1.5 eV too narrow.", "r²SCAN+U can choose the wrong magnetic order, or give one to a crystal that really has none."], "structure": {"cell": {"a": 22.607, "b": 6.487, "c": 6.655}, "sites": [["Li", "4a", 0, 0.2335, 0], ["Li", "8b", 0.1989, 0.2742, 0.1069], ["Mn", "8b", 0.1066, 0.2517, 0.538], ["Cl", "4a", 0, 0.1202, 0.6204], ["Cl", "8b", 0.0764, 0.4089, 0.2043], ["Cl", "8b", 0.1384, 0.0779, 0.8561], ["Cl", "8b", 0.2097, 0.3812, 0.4711]], "relaxed_in": "r²SCAN+U (U = 1.7 eV on Mn)", "starting_structure": "a calculated one from the Alexandria database"}, "values": {"refractive_index_at_long_wavelengths": 1.76, "electronic_permittivity": 3.09, "refractive_index_at_589_nm": 1.79, "refractive_index_at_589_nm_by_polarisation": {"along a": 1.78, "along b": 1.79, "along c": 1.79}, "birefringence_at_long_wavelengths": 0.006, "birefringence_at_589_nm": 0.007, "abbe_number": 42, "onset_of_direct_absorption_at_1_per_μm_eV": 5.66, "onset_above_band_gap_eV": 0.16, "onset_of_direct_absorption_at_10_per_μm_eV": 5.81, "direct_absorption_at_589_nm_per_μm": 0, "efficiency_of_an_ideal_solar_cell_0.5_μm_thick_by_direct_absorption_percent": 0.0}, "ground_state": {"method": "r²SCAN+U", "program": "dft", "energy_above_hull_meV_per_atom": 36, "magnetic_order": "antiferromagnetic"}, "notes_on_the_results": {"notes": ["Every transition is moved up by 0.88 eV, which makes the least direct gap 5.64 eV, as in HSE06. The band gap in HSE06 is 5.50 eV, and without phonons nothing is absorbed between the two.", "The transition across r²SCAN+U's least direct gap, at a point near k = (0.72, 0.07, 0), is weak: its Kane energy 2|p|²/m is 0.02 eV, as a mean over polarisations (0.04 along a, 0.00 along b and 0.02 along c). The first transition at that point whose mean Kane energy is 1 eV or more lies 1.46 eV higher.", "Up to 13 eV, the mean ε₂, smoothed by 0.1 eV, has peaks of 1.1 at 5.9 eV, 1.7 at 6.6 eV and 4.6 at 12.2 eV."]}, "run_times": {"this_property": ["HSE06 single point with band energies (24 atoms, 15 k-points, bands at 8 k-points, spin-polarised): 64 s on 16 vCPUs (Intel Xeon).", "r²SCAN+U single point with independent-particle optics (24 atoms, 100 k-points, 202 bands, k·p interpolation between the k-points, spin-polarised): 4.3 min on 16 vCPUs (Intel Xeon).", "r²SCAN+U single point with independent-particle optics (24 atoms, 100 k-points, 1 k-point for the optics, 75 empty bands, spin-polarised): 2.9 min on 16 vCPUs (Intel Xeon).", "Together these used 2.2 vCPU-hours."]}}